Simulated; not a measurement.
{"formula": "CrP", "space_group": "Pnma", "property": "magnetic moments under pressure", "method": {"name": "r²SCAN, from cells of slightly less and more volume with the shape and atoms relaxed, at 0 K", "program": "dft", "known_error": "In our tests of r²SCAN on three strongly magnetic metals, the net moment's fall with pressure was within 12% of the measured one in two of them, but three times too small in YFe₂, and in 29 crystals whose d ln m/d ln V was 1 or more, another meta-GGA found no magnetic order in half, and typically differed by a factor of two in the rest."}, "notes": ["r²SCAN can give V, Cr or Mn moments that are too large, or that the real metal lacks, and may then make it far too soft. In one test, on ten metals in which a third or more of the atoms were of those elements and had at least 1 μB, three bulk moduli were 24 to 43% below the measured ones, and the rest within 18%.", "The remaining notes are on the crystal's structure and ground state.", "A non-collinear magnetic order, of which none was calculated, may be lower.", "r²SCAN can give a metal moments that are too large, or that the real one lacks, and can choose the wrong order."], "caution": "The crystal's structure or ground state is in some doubt; see the notes after the results.", "values": {"log_moment_slope_with_log_volume": 1.25, "hydrostatic_bulk_modulus_GPa": 84.8}, "structure": {"cell": {"a": 5.367, "b": 3.481, "c": 5.962}, "sites": [["Cr", "4c", 0.0124, 0.25, 0.2078], ["P", "4c", 0.1995, 0.25, 0.5785]], "relaxed_in": "r²SCAN", "starting_structure": "a calculated one from the Materials Project"}, "ground_state": {"method": "r²SCAN", "program": "dft", "energy_above_hull_meV_per_atom": 0, "magnetic_order": "antiferromagnetic"}, "notes_on_the_results": {"notes": ["With 2% less and more volume (steps of 0.02 in ln V), and the shape and atoms relaxed, in the same magnetic order, the pressure changes by +1.78 and −1.61 GPa, which is a bulk modulus of 84.8 GPa. Each 1% of volume changes a by 0.40%, b by 0.39% and c by 0.21%.", "The integral of the spin density's size, which is 1.39 μB per atom, changes by −2.56% when squeezed and by +2.42% when stretched, so d ln m/d ln V is 1.25.", "The remaining notes are on the crystal's structure and ground state.", "Learned potentials relaxed some other structures of this formula and put them higher, and DFT didn't calculate them, so one may still be lower."]}, "run_times": {"this_property": ["r²SCAN relaxation in a fixed cell, 8 runs (8 atoms, 784 k-points, spin-polarised): from 16 s (1 step) to 39 s (4 steps) on 16 vCPUs (AMD EPYC), summing to 3.4 min."]}}